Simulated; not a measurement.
{"formula": "FeCo2Ir", "space_group": "P4/mmm", "property": "magnetic moments under pressure", "method": {"name": "r²SCAN, from cells of slightly less and more volume with the shape and atoms relaxed, at 0 K", "program": "dft", "known_error": "In our tests of r²SCAN on three strongly magnetic metals, the net moment's fall with pressure was within 12% of the measured one in two of them, but three times too small in YFe₂, and in 29 crystals whose d ln m/d ln V was 1 or more, another meta-GGA found no magnetic order in half, and typically differed by a factor of two in the rest."}, "notes": ["The values leave out spin–orbit coupling.", "The remaining notes are on the crystal's structure and ground state.", "r²SCAN puts the magnetic metals Cr, Fe and Co too low in energy beside many of their compounds, so one that has been made can seem unstable, most of all where that element is among its competing phases.", "The magnetic orders were compared without spin–orbit coupling, which is strong on Ir, and can change which is lowest.", "r²SCAN can give a metal moments that are too large, or that the real one lacks, and can choose the wrong order."], "caution": "The crystal's structure or ground state is in some doubt; see the notes after the results.", "values": {"log_moment_slope_with_log_volume": 0.39, "hydrostatic_bulk_modulus_GPa": 227}, "structure": {"cell": {"a": 4.12, "c": 2.918}, "sites": [["Fe", "1a", 0, 0, 0], ["Co", "2e", 0, 0.5, 0.5], ["Ir", "1c", 0.5, 0.5, 0]], "relaxed_in": "r²SCAN", "starting_structure": "a calculated one from the Alexandria database"}, "ground_state": {"method": "r²SCAN", "program": "dft", "energy_above_hull_meV_per_atom": 40, "magnetic_order": "ferromagnetic"}, "notes_on_the_results": {"notes": ["With 2% less and more volume (steps of 0.02 in ln V), and the shape and atoms relaxed, in the same magnetic order, the pressure changes by +4.77 and −4.33 GPa, which is a bulk modulus of 227 GPa. Each 1% of volume changes a by 0.33% and c by 0.34%.", "The integral of the spin density's size, which is 2.16 μB per atom, changes by −0.79% when squeezed and by +0.77% when stretched, so d ln m/d ln V is 0.39. The net moment changes by −0.047 and +0.047 μB per formula unit.", "The remaining notes are on the crystal's structure and ground state.", "The crystal's relaxation moved far from the starting structure.", "The crystal's relaxation began in space group Cmmm with 4 atoms in the primitive cell, and ended within 0.03 Å of the higher symmetry of space group P4/mmm."]}, "run_times": {"this_property": ["r²SCAN relaxation in a fixed cell, 6 runs (4 atoms, 4,096 k-points, spin-polarised, 1 step): 23 to 38 s each on 16 vCPUs (Intel Xeon), summing to 2.8 min."]}}